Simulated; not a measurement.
{"formula": "HfZr3O8", "space_group": "P1", "property": "point defect", "of": {"defect": "interstitial H"}, "method": {"name": "r²SCAN supercell at one k-point, searched from several starting structures in PBEsol, corrected for its size, and set against HSE06's band edges, with the energies of the states that are stable or nearly so from a larger supercell of 192 atoms", "program": "VASP 6.6.1, with our DFT code for the band edges and the permittivity, and pydefect 0.10.1 for the correction", "known_error": "Hydrogen's levels were 0.07 eV from measured ones on average in eight semiconductors, though in wide gaps it came out deep where a shallow state is also seen; formation energies were 0.5 eV off for Schottky and Frenkel pairs, nearly all in halides, and a like calculation of neutral oxygen vacancies was 0.8 eV off; those tests had no larger supercell."}, "notes": ["Charges from +1 to −1 were calculated, in a supercell of 96 atoms whose images lie 10.6 Å apart. There, at one mean-value k-point, away from Γ, VASP relaxed 42 defect structures with PBEsol, and then, with r²SCAN, the best at each charge that the defect held. A relaxation stops, often at its first step in the second functional, once it is predicted to gain under 4 meV more in the first or 8 meV in the second, and that gain is counted. One that runs out of steps may have up to 50 meV left. The size correction (after Kumagai and Oba) uses a static permittivity of 21 to 27 by axis.", "Only its likeliest places were calculated, so a lower one may have been missed. Only the nearest neighbours are listed, so longer bonds may be left out. HSE06 often makes so wide a gap too narrow, by a few tenths of an eV or, in the widest, by over 2 eV, so levels may lie further from one edge or both than is given, and one just inside the true gap may be missed. The edges' error also passes into the formation energies of charged states, and of those with a shallow or localised carrier.", "The remaining notes are on the crystal's structure and ground state.", "The gap in r²SCAN is typically 20 to 30% too narrow, by our tests."], "caution": "Some of these results are doubtful; see the notes after them.", "values": {"host_band_gap_eV": 5.54, "stable_charges": [1, -1], "transition_levels": [{"charges": "+1/-1", "above_valence_band_eV": 3.88, "below_conduction_band_eV": 1.66}], "formation_energy_with_fermi_level_at_valence_band_top_eV": {"+1": -1.88, "-1": 5.87}, "formation_energy_with_fermi_level_in_mid_gap_eV": 0.89, "growth_for_these_energies": {"favours_the_defect": "most", "chemical_potentials_from_elements_at_0_K_eV": {"H": -0.71}, "in_equilibrium_with": ["H₂ gas at 1000 K and 1 bar"]}}, "structure": {"cell": {"a": 5.062, "b": 5.088, "c": 5.276, "alpha": 89.92, "beta": 89.98, "gamma": 89.85}, "sites": [["Hf", "1a", 0, 0, 0], ["Zr", "1a", 0.0015, 0.4996, 0.5627], ["Zr", "1a", 0.534, 0.9992, 0.501], ["Zr", "1a", 0.5339, 0.4999, 0.0624], ["O", "1a", 0.1996, 0.8585, 0.6688], ["O", "1a", 0.2, 0.3551, 0.8999], ["O", "1a", 0.3337, 0.8597, 0.1672], ["O", "1a", 0.3392, 0.361, 0.4006], ["O", "1a", 0.732, 0.7508, 0.8025], ["O", "1a", 0.7329, 0.2495, 0.7626], ["O", "1a", 0.8059, 0.7519, 0.3005], ["O", "1a", 0.807, 0.2502, 0.261]], "relaxed_in": "r²SCAN", "starting_structure": "an ordered model of a disordered alloy, made by putting other elements into a structure from the Materials Project or the Crystallography Open Database and relaxing it with the learned potential PET-OMat"}, "ground_state": {"method": "r²SCAN", "program": "our DFT code", "energy_above_hull_meV_per_atom": 18, "magnetic_order": "none"}, "notes_on_the_results": {"notes": ["Aligned by the mean electrostatic potential, HSE06's valence-band top lies 0.73 eV below r²SCAN's, and its conduction-band bottom 0.39 eV above r²SCAN's, whose gap is 4.42 eV with the supercell's settings. These values leave out spin–orbit coupling, which hardly changes the ground state's gap. Unless it is said below, a deep level stays put while those edges move, so its depth changes by that edge's shift.", "With r²SCAN, VASP also relaxed the states that are stable or nearly so in a larger supercell, of 192 atoms whose images lie 14.3 Å apart, and corrected them likewise. That changed their energies by 0.00 eV at +1, +0.01 eV at 0 and +0.03 eV at −1. The results include those changes, while the structures and any other state's energy are the first cell's. Counting from the valence-band top, the first cell alone gave (+1/−1) at 3.86 eV.", "The level (+1/−1) takes more than one electron at once (negative U), and there the charge 0 lies 1.07 eV higher with its electron self-trapped (and its self-interaction taken out).", "At a charge of +1, it has 1 O at 0.99 Å. At a charge of −1, it has 2 Zr at 1.97 to 2.01 Å and 5 O at 2.10 to 2.35 Å.", "These further numbers aren't settled. The distortion that traps the electron costs 1.15 eV, so that its light would peak at 3.79 eV.", "With the Fermi level at the valence-band top, the formation energy is 3.06 eV at a charge of 0. By these runs that charge is never stable.", "H₂ is taken as no richer than at 1000 K and 1 bar, and all else is at 0 K. Steam and hydrogen's other gaseous compounds are counted only as solids at 0 K, so in a crystal that hydrogen reduces easily the true formation energy is higher. With the Fermi level less than 1.88 eV above the valence-band top its energy is below zero, so it would form until it had pushed the Fermi level back."]}, "run_times": {"this_property": ["Our DFT code, r²SCAN single point (12 atoms, 72 k-points): 7 s on 4 vCPUs (AMD EPYC 9R45).", "Our DFT code, HSE06 single point with band energies (12 atoms, 36 k-points, bands at 8 k-points): 76 s on 16 vCPUs (AMD EPYC).", "Our DFT code, r²SCAN single point with band energies (12 atoms, 128 k-points, bands at 4 k-points): 14 s on 4 vCPUs (Intel Xeon 6975P-C).", "Our DFT code, r²SCAN DFPT Γ-point phonons, permittivity and Born charges with their ground state (12 atoms, 72 k-points, further k-points of its own for the field's response): 3.4 min on 4 vCPUs (Intel Xeon Platinum 8259CL).", "pydefect, finite-size charge corrections, 49 runs: 2 to 4 s each on 4 vCPUs, summing to 2.2 min.", "Its runs, timed or not, include those on the perfect crystal, and any on an element, but not those behind its hull of competing phases."]}}